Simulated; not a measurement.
{"formula": "WSb2O6", "space_group": "P-1", "property": "surface energy and band edges", "of": {"face": "(0 1 0)", "termination": "Sb, with O at 0.36 Å and O at 1.18 Å beneath it as cut"}, "method": {"name": "r²SCAN on a slab", "program": "dft"}, "notes": ["The cut isn't flat, but goes round some atoms.", "The cut breaks 5.5 Sb–O (2.01 to 2.43 Å) and 2.8 W–O (2.15 Å) bonds per nm², besides 2.8 Sb–O (2.69 Å) contacts, for the two new faces together.", "The slab is bare and stoichiometric. A learned potential (PET-OMat) chose its cut and starting positions, from which r²SCAN relaxed it, with its middle held.", "The values leave out spin–orbit coupling.", "The remaining notes are on the crystal's structure and ground state.", "The gap in r²SCAN is typically 20 to 30% too narrow, by our tests."], "caution": "Some of these results are doubtful; see the notes after them.", "structure": {"cell": {"a": 7.471, "b": 7.501, "c": 10.252, "alpha": 70.81, "beta": 71.17, "gamma": 83.31}, "sites": [["W", "2i", 0.2277, 0.2714, 0.0107], ["W", "2i", 0.2681, 0.7734, -0.0002], ["Sb", "2i", 0.0683, 0.1255, 0.671], ["Sb", "2i", 0.1279, 0.5683, 0.6682], ["Sb", "2i", 0.3787, 0.9235, 0.3335], ["Sb", "2i", 0.425, 0.374, 0.3319], ["O", "2i", 0.0246, 0.7439, 0.9432], ["O", "2i", 0.0895, 0.7337, 0.1866], ["O", "2i", 0.1241, 0.8023, 0.434], ["O", "2i", 0.1942, 0.3774, 0.5635], ["O", "2i", 0.2424, 0.0895, 0.1852], ["O", "2i", 0.2504, 0.4747, 0.0599], ["O", "2i", 0.2453, 0.0253, 0.9435], ["O", "2i", 0.2659, 0.4031, 0.813], ["O", "2i", 0.3079, 0.1173, 0.4354], ["O", "2i", 0.3833, 0.69, 0.5626], ["O", "2i", 0.4011, 0.7576, 0.8147], ["O", "2i", 0.4749, 0.7541, 0.0577]], "relaxed_in": "r²SCAN", "starting_structure": "a calculated one from the Materials Cloud three-dimensional crystals database, as copied in the data set Massive Atomic Diversity", "slab": {"atoms": 108, "thickness_A": 21.3, "surface_cell": {"a": 7.47, "b": 10.25, "gamma": 108.8}}}, "values": {"surface_energy_J_per_m2": null, "ionisation_energy_eV": null, "electron_affinity_eV": null}, "ground_state": {"method": "r²SCAN", "program": "dft", "energy_above_hull_meV_per_atom": 0, "magnetic_order": "none"}, "notes_on_the_results": {"notes": ["More than 3.5 Å below the face, neighbouring atoms move 0.5 Å against each other as the slab relaxes, so it may no longer be a piece of this crystal. So its figures are unreliable, and none is given as a value."], "on_the_method": {"known_error": "None applies, since it gives no value."}}, "run_times": {"this_property": ["The learned potential PET-OMat, first guess at the structure, which DFT may not use (36 atoms): 17 s on 4 vCPUs (AMD EPYC).", "The learned potential PET-OMat, screening and relaxations of candidate slabs, 4 runs: from 3.1 min (at most 128 atoms, 1 face) to 23 min (at most 128 atoms, 13 faces) on 16 vCPUs (AMD EPYC), summing to 37 min.", "r²SCAN relaxation in a fixed cell, 8 runs (cell with vacuum): from 55 s (72 atoms, 6 k-points, 10 steps) to 2.2 min (108 atoms, 6 k-points, 8 steps) on 16 vCPUs (AMD EPYC), summing to 11 min.", "r²SCAN single point, 14 runs: from 10 s (36 atoms, 24 k-points) to 48 s (108 atoms, 6 k-points, cell with vacuum) on 16 vCPUs, summing to 6.3 min.", "r²SCAN single point with band energies, 6 runs: from 9 s (36 atoms, 18 k-points, bands at 1 k-point) to 98 s (108 atoms, 6 k-points, bands at 17 k-points, cell with vacuum) on 16 vCPUs (AMD EPYC), summing to 6.3 min.", "HSE06 single point (36 atoms, 18 k-points): 21 s on 32 vCPUs (AMD EPYC).", "HSE06 single point, 3 runs (72 atoms, 4 k-points, cell with vacuum): 87 s to 2.5 min each on 16 vCPUs (AMD EPYC), summing to 6.2 min.", "Together these used 18 vCPU-hours.", "These runs were for 4 cuts of its faces together."]}}